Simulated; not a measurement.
{"formula": "AmMg3P3", "space_group": "P6_3/mmc", "property": "optical response and colour of a metal", "method": {"name": "r²SCAN", "program": "dft", "known_error": "In our tests on 21 metals, its reflectance near 633 nm missed the measured one by 4 percentage points in the median, but by 19 to 28 in copper, TiN and AuAl₂, and in an earlier test by 38 in VN."}, "notes": ["The spectrum is that of independent particles, without local fields or spin–orbit coupling. The free electrons' damping isn't calculated, but taken as 0.1 eV. The transitions between bands are smeared by 0.1 eV, and their lifetimes, which would smooth peaks and dips, are left out.", "A reflectance is a flat surface's at normal incidence, and the colour is that of its mirror reflection in daylight. They and ε are means over polarisations. The film is free-standing and has that mean ε, and the sunlight is AM1.5G. The sphere is far smaller than the wavelength, and a value for a range is a mean over photon energy. The dip is the lowest clear local minimum from 390 to 750 nm, and its place is only rough.", "These are the figures of the magnetic order that is given, and can change much with that order. The plasma energy and colour can be far off if the moments are false. Correlation, which makes the electrons of a narrow f band heavier, is left out, so the real plasma energies are probably lower. r²SCAN misplaces the f levels of Am, so the transitions from or to them are unreliable.", "The lowest plasmon is taken as the first energy at which ε₁ rises through zero with an ε₂ under 2, or under 5 if that zero is sharp. The strongest peak of energy loss can lie far higher. Over 8 eV ε₁ often grazes zero, so the plasmon can be many eV wide, and another zero could have counted. Its energy hasn't been tested against measurement.", "The remaining notes are on the crystal's structure and ground state.", "Nearly all the compounds of Am from which the hull is built are copies of like elements' compounds, so a missing competing phase is likelier than usual.", "A partly filled 5f shell has several states in r²SCAN, and a calculation can end in one that is up to 0.1 eV per atom above the lowest, with another gap and another ranking of the magnetic orders. In our tests, r²SCAN's volumes for metals with moments on americium ran from 4 to 15% too large. In our tests against measurement, r²SCAN bound trivalent americium too weakly, by about 0.8 eV for each Am atom, and tetravalent by 0.4. So it can make americium divalent where it really isn't.", "The ground state's moments on americium are the spins alone, without the orbital moments that spin–orbit coupling brings. In trivalent americium, the usual kind, the orbital moment cancels the spin, so americium may really have no moment.", "DFT can miss strong correlation in the 5f bands of americium, so the real states at the Fermi level may be quite different.", "r²SCAN can give a metal moments that are too large, or that the real one lacks, and can choose the wrong order."], "caution": "The crystal's structure or ground state is in some doubt; see the notes after the results.", "values": {"unscreened_plasma_energy_of_free_electrons_eV": 1.72, "least_unscreened_plasma_energy_over_polarisations_eV": 0.07, "polarisation_of_plasmon_and_onset": "across c", "lowest_plasmon_eV": 15.2, "interband_onset_eV": null, "reflectance_percent": {"450 nm": 26, "550 nm": 20, "633 nm": 21, "650 nm": 21}, "permittivity_at_633_nm": {"ε1": 5.9, "ε2": 3.5}, "dip_in_reflectance": {"wavelength_nm": 550, "reflectance_percent": 20}, "interband_ε2": {"0.5 eV": 4.7, "0.75 eV": 4.4, "1 eV": 4.4, "1.25 eV": 5.6, "1.5 eV": 4.7, "2 eV": 3.5, "3 eV": 3.9, "5 eV": 10}, "colour_CIELAB": {"L*": 54, "a*": 4, "b*": -8, "C*": 9}, "sunlight_absorbed_by_an_opaque_piece_percent": 73, "daylight_through_a_10_nm_film_percent": 70, "width_of_hyperbolic_range_eV": 0.12, "absorption_of_a_small_sphere_in_water_um2_per_um3": {"400 to 700 nm": 6.3, "700 to 1350 nm": 6.1}, "mean_interband_ε2_from_800_to_2500_nm": 4.8}, "structure": {"cell": {"a": 4.214, "c": 20.543}, "sites": [["Am", "2a", 0, 0, 0], ["Mg", "2c", "1/3", "2/3", 0.25], ["Mg", "4f", "1/3", "2/3", 0.6289], ["P", "2d", "1/3", "2/3", 0.75], ["P", "4f", "1/3", "2/3", 0.0788]], "relaxed_in": "r²SCAN", "starting_structure": "a guess, made by putting other elements into another crystal's structure, with its cell estimated from like compounds, by learned potentials and a fit to DFT's volumes"}, "ground_state": {"method": "r²SCAN", "program": "dft", "energy_above_hull_meV_per_atom": 35, "magnetic_order": "antiferromagnetic", "kind_of_order_is_decided_in_this_method": false}, "notes_on_the_results": {"notes": ["The free electrons' plasma energy is 1.72 eV (2.1 across c and 0.1 along c). The plasmon is given for light polarised across c, where the crystal conducts best. That polarisation's ε₁ first rises through zero at 0.71 eV, but with an ε₂ of 7.4 that is too damped to count as a plasmon. The lowest zero that is sharp, or has little loss, is the plasmon at 15.20 eV.", "Up to 8 eV, the mean ε₂ of the transitions between bands has local peaks of 5.6 at 1.2 eV and 12 at 5.4 eV. For light polarised across c, the ε₂ of the transitions between bands is already over 1 at 0.3 eV, the lowest energy that is looked at, so no onset is given. A clear window, in which it stays under 1 just above the plasmon, is looked for only where the plasmon lies under 5 eV.", "At 633 nm, by axis, ε is 4.6 + 2.8i across c and 8.6 + 4.8i along c. Depending on the polarisation, it reflects 18% across c and 28% along c, a contrast of 11 points by the unrounded values.", "Between 0.5 and 5 eV, a small sphere of it in water absorbs with its most prominent peak at 1.78 eV, where its cross-section for each volume is 10 μm² per μm³ and ε is 3.7 + 4.5i for the polarisation that absorbs most. By 5 eV that cross-section has risen further, to 30. The sphere's plasmon needs ε₁ near −3.5 and a small ε₂.", "From 0.3 eV, the lowest energy that is looked at, to 0.42 eV the crystal is hyperbolic: ε₁ is negative for one polarisation and positive for another, and in both larger in size than ε₂. The loss matters least at 0.32 eV, where ε is −29 + 19i across c and 11 + 0.43i along c. Its upper end is set by the negative ε₁, and just beyond it ε is −9.8 + 10i across c.", "The remaining notes are on the crystal's structure and ground state.", "The magnetic order is undecided, since the lowest states are too close to rank with confidence.", "Spin–orbit coupling takes the ground state's density of states at the Fermi level from 0.43 to 0.29 per eV per atom."]}, "run_times": {"this_property": ["r²SCAN single point with independent-particle optics (14 atoms, 432 k-points, 113 empty bands, k·p interpolation between the k-points, spin-polarised): 25 min on 16 vCPUs (Intel Xeon)."]}}